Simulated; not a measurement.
{"formula": "Li2Fe2Br7", "space_group": "Pc", "property": "relaxed structure and formation energy", "method": {"name": "r²SCAN+U+rVV10 (U = 2.5 eV on Fe)", "program": "dft", "known_error": "On oxides and halides with a U in our tests, it missed measured formation enthalpies by 0.03 eV per atom and volumes by 2% on average. Its competing phases and elements may have used any of our builds. Put on one zero, their energies agreed within 0.13 meV per atom in nine of ten, but about one magnetic run in fifty ended in another state."}, "notes": ["A learned potential took the relaxation's first steps, and DFT finished it. No distortion of lower symmetry was looked for, except any that an order of spins or orbitals brings, so the crystal may be unstable against one.", "The hull is built from a list of measured and predicted phases of these elements, in the same method. Most of those were relaxed by a learned potential and then loosely by DFT, which in a few left the potential's cell as it was.", "The energies of the metals with a U, and of O₂, F₂ and Cl₂, each have a shift that is fitted to measured formation enthalpies.", "A label such as Li1 counts that element's sites, in the structure's order.", "The formation energy is relative to bcc Li, Fe's fitted energy and solid Br₂.", "Our list of phases has no other structure of this formula, so none was compared.", "In our tests on five chlorides and bromides, the gap in r²SCAN with a U was up to 1.5 eV too narrow.", "r²SCAN+U+rVV10 can choose the wrong magnetic order, or give one to a crystal that really has none.", "With a U, an order of the d orbitals can distort a crystal far more than it really does."], "caution": "Some of these results are doubtful; see the notes after them.", "values": {"formation_energy_eV_per_atom": -1.025, "energy_above_hull_meV_per_atom": 74, "band_gap_eV": 1.09, "gap_is_direct": false, "least_direct_gap_eV": 1.17, "density_g_per_cm3": 3.6, "volume_Å3_per_atom": 28.75, "magnetic_order": "antiferromagnetic", "kind_of_order_is_decided_in_this_method": true, "net_moment_μB_per_formula_unit": 0.0, "dimensions_of_bonding": 2, "is_polar": true, "nearest_neighbours_Å": {"Fe–Br": 2.32, "Li–Br": 2.45}, "neighbours": {"Li1": "5 Br (4 at 2.53 to 2.64 and 1 at 3.33 Å)", "Li2": "5 Br at 2.45 to 2.95 Å [LiBr₅ square pyramid]", "Fe1": "4 Br at 2.32 to 2.39 Å [FeBr₄ tetrahedron]", "Fe2": "4 Br at 2.38 to 2.53 Å [FeBr₄ tetrahedron, angles 100 to 123°]", "Br1": "1 Fe at 2.47 Å and 2 Li at 2.53 and 2.61 Å", "Br2": "2 Fe at 2.50 and 2.53 Å and 1 Li at 2.71 Å", "Br3, Br4 and Br5": "1 Fe at 2.32 to 2.38 Å and 1 Li at 2.45 to 2.66 Å", "Br6": "1 Fe at 2.39 Å and 2 Li at 2.60 and 2.95 Å", "Br7": "1 Fe at 2.38 Å and 2 Li at 2.64 and 3.33 Å"}, "shortest_distances_of_other_pairs_Å": {"Fe–Fe": 3.98}, "lowest_mixture_of_other_formulas": [{"formula": "FeBr3", "space_group": "R-3", "share_of_atoms": 0.364, "formation_energy_eV_per_atom": -0.658, "structure_is_from": "the Materials Project"}, {"formula": "LiBr", "space_group": "Fm-3m", "share_of_atoms": 0.364, "formation_energy_eV_per_atom": -1.736, "structure_is_from": "the Materials Project"}, {"formula": "FeBr2", "space_group": "P-3m1", "share_of_atoms": 0.273, "formation_energy_eV_per_atom": -0.838, "structure_is_from": "the Materials Project"}], "energy_above_that_mixture_meV_per_atom": 74}, "structure": {"cell": {"a": 6.948, "b": 14.695, "c": 6.615, "beta": 110.52}, "sites": [["Li", "2a", 0, 0.1363, 0], ["Li", "2a", 0.4118, 0.3239, 0.774], ["Fe", "2a", 0.6062, 0.1581, 0.3628], ["Fe", "2a", 0.993, 0.4248, 0.0722], ["Br", "2a", 0.1433, 0.2906, 0.9596], ["Br", "2a", 0.1443, 0.4338, 0.479], ["Br", "2a", 0.3031, 0.08, 0.3413], ["Br", "2a", 0.6149, 0.3035, 0.5032], ["Br", "2a", 0.6354, 0.4385, 0.0127], ["Br", "2a", 0.6357, 0.1643, 0.0134], ["Br", "2a", 0.8915, 0.0761, 0.5992]], "relaxed_in": "r²SCAN+U+rVV10 (U = 2.5 eV on Fe)", "before_relaxation": {"source": "a calculated one from the Alexandria database", "space_group": "P2_1/c", "cell": {"a": 6.76, "b": 12.96, "c": 8.458, "beta": 98.82}, "sites": [["Li", "4e", 0.2774, 0.1999, 0.6032], ["Fe", "4e", 0.1752, 0.6015, 0.3232], ["Br", "2a", 0, 0, 0], ["Br", "4e", 0.0769, 0.2208, 0.307], ["Br", "4e", 0.3015, 0.0023, 0.6335], ["Br", "4e", 0.4277, 0.6979, 0.4854]]}}, "notes_on_the_results": {"notes": ["The crystal's relaxation moved far from the starting structure.", "The crystal's relaxation began in space group P2_1/c with 22 atoms in the primitive cell, and didn't keep that symmetry.", "Through its 5 Br, Li1 shares corners with 4 Li (Li–Br–Li 116 to 126°) and 5 Fe. Through its 5 Br, Li2 shares corners with 2 Li (Li–Br–Li 116 to 126°) and 6 Fe. Through its 4 Br, Fe1 shares corners with 6 Li. Through its 4 Br, Fe2 shares corners with 5 Li and 2 Fe (Fe–Br–Fe 105°).", "The strongest bonds, judged by their lengths, form layers, and the shortest contact between those is Li–Br at 3.33 Å.", "The pattern of the opposed spins is in doubt, since the order that was lowest in rougher runs seems to lack a change of structure by which the ground state gained.", "Occupations of the d shells' natural orbitals, out of 1 for each spin, with U = 2.5 eV on Fe: Fe1, majority 1.00 × 5 and minority 0.29, 0.26, 0.24, 0.12, 0.11; Fe2, majority 1.00 × 5 and minority 0.99, 0.11, 0.09, 0.06, 0.05.", "The electrons with a U may settle in several states, and this is the lowest that a search found in this cell. The orbitals with a U have less symmetry than the starting structure, and the atoms were free to follow.", "The band gap is indirect, from Γ to the zone-boundary point k = (0.5, 0.5, −0.5). The least direct gap lies at the zone-boundary point k = (0, 0.5, 0). Here k is in the reciprocal axes of the conventional cell."]}, "run_times": {"relaxation_and_ground_state": ["The learned potential PET-OMat, first guess at the structure, which DFT may not use (22 atoms): 9 s on 4 vCPUs (AMD EPYC).", "r²SCAN+U+rVV10 single point, 60 runs (spin-polarised): from 11 s (22 atoms, 12 k-points, light settings) to 71 s (22 atoms, 72 k-points) on 16 vCPUs (Intel Xeon), summing to 30 min.", "r²SCAN+U+rVV10 single point, 2 runs (22 atoms, light settings): 28 s (12 k-points) and 39 s (18 k-points) on 4 vCPUs (Intel Xeon).", "r²SCAN+U+rVV10 relaxation, 22 runs (spin-polarised): from 36 s (22 atoms, 60 k-points, 2 steps) to 18 min (22 atoms, 60 k-points, 28 steps) on 16 vCPUs (Intel Xeon), summing to 81 min.", "r²SCAN+U+rVV10 single point, 3 runs (44 atoms, spin-polarised, light settings): from 2.1 min (16 k-points) to 4.4 min (12 k-points) on 16 vCPUs (Intel Xeon), summing to 10 min.", "r²SCAN+U+rVV10 search for the lowest filling of the orbitals, 2 runs (22 atoms, 6 k-points, spin-polarised, light settings): 4.8 to 9.0 min each on 4 vCPUs (Intel Xeon).", "r²SCAN+U+rVV10 single point with band energies, 2 runs (22 atoms, 60 k-points, spin-polarised): 81 s (bands at 59 k-points) and 1.9 min (bands at 70 k-points) on 16 vCPUs (Intel Xeon).", "Together these used 34 vCPU-hours."]}}